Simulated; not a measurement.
{"material": "amorphous SiO₂/largely crystalline HfO₂ with an oxide layer of 50% Ba and 50% Tl", "family": "dipole layers between amorphous silica and largely crystalline hafnia", "design": {"dopant": "Tl", "codopant": "Ba", "share": 50}, "added_cations_1e14_per_cm2": {"Ba": 3.63, "Tl": 3.63}, "method": "Learned potentials made this structure. NEP89 quenched the two films, and PET-MAD relaxed them, and then, with every mass set to 25 u, melted the middle of the stack at 5000 K, held it at 3200 K for 4.5 ps, cooled it to 1400 K in 9 ps and then to 100 K, and relaxed it. r²SCAN at 500 eV (PAW, Γ point, dipole correction) then relaxed it for up to 12 steps, towards 0.12 eV/Å. Atoms tagged 0 stayed where the potentials put them, and those tagged 2 moved as one body. The undoped stacks' and crystalline oxides' values were calculated beforehand in the DFT code, with the same PAW files. A threshold shift is the vacuum step of a blank, which is the same stack with a layer of HfO₂, less this stack's.", "check_against_measurements": "This method missed its check: for six elements, differences between mean shifts were 0.32 V off, where 0.25 was allowed and predicting no change gives 0.44. That supports a large change's direction, and not its size. The other quantities are unchecked. No measured shift was compared for Ba. No measured shift was compared for Tl.", "limits": "There is no silicon channel, gate metal or fixed charge, and the layer was put at the interface by hand. The potentials have no explicit long-range electrostatics. PET-MAD's energies favour large dipoles more than r²SCAN's do, so it probably exaggerates differences between layers. The slab's free faces can set its gap. The melt's height is fixed by an assumed volume for each oxide, which the added thickness mostly repeats.", "note": "This is one small glass. Its step scatters from glass to glass by 0.6 to 1.2 V, depending on the layer, so only the mean of many is a prediction. A state's shares are as the DFT code divides it among the atoms, and another division would give other shares.", "zero_of_the_shifts": "The blank only adds HfO₂ to HfO₂, which should shift nothing, yet its vacuum step lies 0.26 ± 0.05 V from that of the stack with no layer, for an unknown cause. So the zero of these shifts is unsure by about that much, and those from the blank were mostly more negative than the measured ones.", "threshold_shift_of_all_cells_V": {"mean": -1.198, "standard_error": 0.087, "cells": 123, "mean_from_the_stack_with_no_layer": -0.944}, "r2SCAN": {"vacuum_step_hafnia_less_silica_eV": -0.384, "slab_gap_eV": 3.365, "highest_filled_state_shares": {"O": 0.6, "Si": 0.0, "Hf": 0.04, "Tl": 0.34, "Ba": 0.01}, "lowest_empty_state_shares": {"O": 0.35, "Si": 0.02, "Hf": 0.02, "Tl": 0.54, "Ba": 0.06}, "threshold_shift_V": -1.235, "largest_force_left_eV_per_angstrom": 0.132, "dopants": {"Ba": {"effective_coordination_number": 5.2, "oxygen_bond_angstrom": 2.704, "share_of_its_oxygens_on_Si": 0.35, "share_of_its_oxygens_on_Hf": 0.65}, "Tl": {"effective_coordination_number": 1.94, "oxygen_bond_angstrom": 2.383, "share_of_its_oxygens_on_Si": 0.14, "share_of_its_oxygens_on_Hf": 0.86}}, "Si_O_Si_bridges": 46, "oxygens_on_one_Si": 4, "O_O_bonds": 0}, "structure_from_the_learned_potentials": {"cell_angstrom": [10.5, 10.5, 30.0], "elements": "O O O O O O Si Si O Si Si O Si Si O O O Si O O O O O Si O Si O O O O O O Si O O Si Si Si O Si O O O O Si O O O Si O O Si Si Si O Si O O O Si O Si O O O Si O O O Si O O O Hf O Hf O O Hf O O O O O Hf Hf O O O O O O Hf O Hf O O O O Hf O O O O O O Hf Hf Hf Hf O O Hf O O O Hf Hf O O O Hf O O O Hf Hf Hf O Hf O O O Hf Hf O O Hf O O O O O Hf Tl O Tl Ba Tl Ba O O O Ba Tl O Ba O", "tags": "01001011010111000000111110000110010111011001010100001110001000111111111121122112221212221211211211112221111212112222212221212222212112111211211111111111111111", "positions_angstrom": [[6.141, 8.973, 7.637], [0.285, 2.162, 11.546], [9.391, 1.949, 9.396], [10.166, 5.298, 6.59], [1.034, 7.759, 10.174], [6.963, 2.756, 8.749], [8.343, 3.198, 9.478], [0.915, 10.001, 13.449], [1.742, 6.793, 5.818], [4.563, 8.885, 10.892], [8.683, 5.002, 7.197], [8.89, 2.354, 13.373], [9.509, 3.055, 12.065], [3.554, 8.725, 13.89], [5.403, 3.307, 6.791], [3.148, 7.397, 7.995], [1.824, 9.548, 8.32], [3.17, 6.574, 6.591], [3.683, 3.306, 8.769], [4.172, 9.455, 9.386], [5.836, 9.848, 11.317], [8.174, 1.274, 15.618], [9.419, 6.864, 11.411], [3.34, 3.694, 10.326], [4.822, 7.292, 10.581], [0.199, 6.823, 6.341], [8.494, 9.266, 6.913], [4.538, 7.1, 5.862], [6.724, 8.22, 5.341], [3.034, 2.28, 11.102], [1.946, 3.614, 13.002], [7.877, 6.436, 6.975], [0.592, 8.653, 8.907], [1.977, 4.586, 10.621], [10.077, 9.801, 9.39], [9.02, 0.401, 9.843], [0.376, 7.518, 11.626], [7.278, 9.806, 12.051], [7.638, 0.006, 9.151], [7.875, 6.673, 11.936], [3.675, 7.238, 14.489], [3.407, 5.007, 6.842], [8.854, 4.558, 8.77], [1.321, 6.421, 12.432], [5.357, 8.448, 6.28], [10.189, 4.497, 12.282], [4.016, 9.436, 6.622], [1.829, 0.781, 12.979], [8.147, 7.855, 6.131], [7.968, 3.675, 6.511], [6.979, 1.038, 6.804], [7.304, 10.127, 7.624], [1.805, 2.161, 12.168], [5.446, 5.856, 10.222], [7.383, 0.05, 13.511], [4.506, 4.257, 7.758], [0.11, 7.644, 7.743], [5.345, 5.358, 8.671], [7.523, 8.238, 12.232], [3.329, 9.028, 8.07], [9.567, 7.525, 5.363], [6.842, 2.643, 7.139], [8.23, 3.332, 11.093], [10.083, 0.121, 14.211], [3.554, 8.869, 12.179], [8.615, 0.929, 14.143], [4.59, 4.604, 10.949], [1.926, 9.146, 14.364], [6.987, 5.988, 10.703], [1.269, 4.839, 12.089], [0.32, 8.965, 12.354], [8.541, 0.158, 11.381], [10.396, 3.625, 24.657], [3.535, 9.312, 19.218], [8.318, 8.218, 19.647], [10.394, 10.315, 23.131], [5.145, 9.197, 22.844], [6.911, 5.643, 20.894], [5.001, 6.567, 20.563], [5.144, 6.475, 22.645], [5.145, 3.946, 22.835], [6.892, 3.626, 24.654], [3.396, 5.232, 20.952], [8.644, 9.2, 22.839], [5.149, 1.565, 20.47], [6.894, 5.064, 23.125], [10.397, 6.431, 24.597], [10.392, 1.182, 24.608], [1.775, 2.678, 18.75], [1.643, 9.196, 22.84], [10.402, 5.229, 21.016], [1.573, 5.362, 18.926], [1.644, 7.723, 24.228], [3.449, 0.081, 21.001], [3.434, 4.037, 18.946], [8.645, 3.95, 22.842], [8.689, 0.211, 18.956], [0.106, 3.778, 16.99], [8.611, 2.83, 18.78], [6.894, 9.538, 19.073], [5.152, 1.224, 22.647], [8.644, 6.478, 22.642], [3.391, 8.871, 24.659], [6.884, 0.129, 20.932], [3.158, 7.755, 20.464], [3.343, 8.307, 17.586], [6.902, 4.091, 18.855], [1.644, 2.476, 24.233], [8.793, 6.494, 20.519], [5.144, 7.724, 24.231], [3.378, 4.65, 17.033], [6.824, 4.48, 16.976], [10.396, 5.062, 23.125], [3.395, 6.429, 24.6], [1.649, 6.473, 22.642], [10.393, 8.873, 24.656], [3.394, 10.31, 23.13], [10.211, 9.314, 19.348], [6.894, 6.432, 24.6], [6.895, 8.874, 24.657], [8.645, 1.23, 22.648], [1.717, 1.414, 20.468], [1.646, 3.943, 22.838], [5.476, 8.225, 19.621], [3.396, 3.623, 24.656], [3.395, 5.061, 23.126], [8.644, 7.728, 24.227], [5.146, 2.478, 24.23], [3.397, 1.181, 24.6], [8.609, 1.588, 20.5], [1.64, 1.223, 22.65], [0.137, 7.695, 20.402], [5.082, 0.199, 18.865], [6.895, 10.316, 23.132], [10.432, 3.974, 18.95], [10.348, 0.076, 21.023], [5.118, 5.429, 18.976], [8.645, 2.477, 24.234], [8.786, 5.365, 18.91], [6.878, 2.703, 20.654], [6.899, 1.183, 24.608], [10.449, 2.552, 20.515], [10.387, 8.873, 17.439], [1.659, 6.419, 20.584], [8.61, 8.23, 15.952], [7.584, 5.811, 13.232], [2.332, 3.004, 15.953], [5.619, 0.737, 16.101], [6.088, 4.097, 13.41], [10.272, 1.145, 16.978], [1.634, 10.317, 19.106], [6.82, 9.151, 17.148], [4.545, 9.791, 14.51], [1.65, 7.008, 16.336], [8.78, 4.66, 15.653], [3.411, 2.594, 20.646], [5.249, 6.724, 16.54], [5.152, 2.861, 18.755]]}, "structure_after_r2SCAN": {"cell_angstrom": [10.5, 10.5, 30.0], "elements": "O O O O O O Si Si O Si Si O Si Si O O O Si O O O O O Si O Si O O O O O O Si O O Si Si Si O Si O O O O Si O O O Si O O Si Si Si O Si O O O Si O Si O O O Si O O O Si O O O Hf O Hf O O Hf O O O O O Hf Hf O O O O O O Hf O Hf O O O O Hf O O O O O O Hf Hf Hf Hf O O Hf O O O Hf Hf O O O Hf O O O Hf Hf Hf O Hf O O O Hf Hf O O Hf O O O O O Hf Tl O Tl Ba Tl Ba O O O Ba Tl O Ba O", "tags": "01001011010111000000111110000110010111011001010100001110001000111111111121122112221212221211211211112221111212112222212221212222212112111211211111111111111111", "positions_angstrom": [[6.141, 8.973, 7.637], [0.367, 2.136, 11.482], [9.391, 1.949, 9.396], [10.166, 5.298, 6.59], [1.013, 7.751, 10.172], [6.963, 2.756, 8.749], [8.343, 3.194, 9.483], [1.057, 9.997, 13.475], [1.742, 6.793, 5.818], [4.654, 8.892, 10.859], [8.683, 5.002, 7.197], [9.032, 2.335, 13.34], [9.588, 3.023, 12.003], [3.779, 8.892, 13.81], [5.403, 3.307, 6.791], [3.148, 7.397, 7.995], [1.824, 9.548, 8.32], [3.17, 6.574, 6.591], [3.683, 3.306, 8.769], [4.172, 9.455, 9.386], [5.926, 9.856, 11.293], [8.401, 1.397, 15.638], [9.426, 6.929, 11.507], [3.392, 3.698, 10.333], [4.928, 7.311, 10.517], [0.199, 6.823, 6.341], [8.494, 9.266, 6.913], [4.538, 7.1, 5.862], [6.724, 8.22, 5.341], [3.108, 2.289, 11.11], [1.947, 3.618, 12.982], [7.877, 6.436, 6.975], [0.592, 8.653, 8.907], [2.039, 4.598, 10.595], [10.077, 9.801, 9.39], [9.021, 0.394, 9.85], [0.415, 7.528, 11.657], [7.324, 9.805, 12.12], [7.638, 0.006, 9.151], [7.9, 6.678, 12.055], [4.119, 7.501, 14.539], [3.407, 5.007, 6.842], [8.854, 4.558, 8.77], [1.364, 6.412, 12.418], [5.357, 8.448, 6.28], [10.224, 4.494, 12.126], [4.016, 9.436, 6.622], [1.916, 0.797, 12.974], [8.147, 7.855, 6.131], [7.968, 3.675, 6.511], [6.979, 1.038, 6.804], [7.304, 10.127, 7.624], [1.867, 2.165, 12.157], [5.502, 5.841, 10.242], [7.53, 0.064, 13.57], [4.506, 4.257, 7.758], [0.11, 7.644, 7.743], [5.345, 5.358, 8.671], [7.486, 8.227, 12.363], [3.329, 9.028, 8.07], [9.567, 7.525, 5.363], [6.842, 2.643, 7.139], [8.244, 3.288, 11.099], [10.235, 0.118, 14.246], [3.632, 8.857, 12.118], [8.78, 0.942, 14.181], [4.642, 4.597, 10.954], [2.135, 9.168, 14.336], [7.019, 5.947, 10.824], [1.309, 4.839, 12.049], [0.432, 8.968, 12.392], [8.576, 0.121, 11.385], [11.462, 4.128, 24.704], [4.62, 9.8, 19.311], [9.382, 8.737, 19.736], [11.46, 10.818, 23.179], [6.211, 9.7, 22.892], [7.974, 6.113, 20.87], [6.054, 7.046, 20.591], [6.21, 6.978, 22.692], [6.211, 4.448, 22.882], [7.958, 4.129, 24.702], [4.466, 5.696, 21.0], [9.71, 9.703, 22.886], [6.233, 2.062, 20.536], [7.96, 5.567, 23.172], [11.463, 6.934, 24.644], [11.458, 1.685, 24.656], [2.831, 3.145, 18.791], [2.71, 9.698, 22.887], [11.46, 5.716, 21.076], [2.635, 5.798, 18.95], [2.71, 8.226, 24.276], [4.52, 0.564, 21.056], [4.496, 4.487, 19.007], [9.711, 4.453, 22.89], [9.695, 0.714, 18.991], [1.047, 4.188, 16.997], [9.622, 3.321, 18.828], [7.926, 10.013, 19.114], [6.218, 1.727, 22.695], [9.71, 6.981, 22.69], [4.457, 9.374, 24.706], [7.95, 0.639, 20.986], [4.183, 8.16, 20.38], [4.538, 9.003, 17.535], [7.965, 4.626, 18.94], [2.71, 2.979, 24.281], [9.873, 6.992, 20.546], [6.21, 8.227, 24.279], [4.416, 4.959, 17.056], [7.923, 5.033, 17.049], [11.463, 5.565, 23.173], [4.461, 6.932, 24.648], [2.715, 6.976, 22.69], [11.459, 9.376, 24.703], [4.46, 10.812, 23.178], [11.266, 9.847, 19.371], [7.96, 6.935, 24.647], [7.961, 9.376, 24.705], [9.712, 1.733, 22.695], [2.765, 1.881, 20.5], [2.712, 4.446, 22.886], [6.53, 8.806, 19.889], [4.462, 4.126, 24.703], [4.461, 5.564, 23.173], [9.71, 8.231, 24.274], [6.212, 2.981, 24.277], [4.463, 1.684, 24.647], [9.641, 2.075, 20.563], [2.706, 1.726, 22.698], [1.241, 8.121, 20.225], [6.152, 0.705, 18.917], [7.961, 10.819, 23.18], [11.485, 4.407, 18.952], [11.394, 0.557, 21.063], [6.126, 5.984, 18.949], [9.711, 2.98, 24.281], [9.902, 5.874, 18.941], [7.953, 3.219, 20.756], [7.965, 1.686, 24.655], [11.497, 3.023, 20.536], [11.319, 9.487, 17.434], [2.704, 6.838, 20.632], [9.573, 8.291, 16.368], [7.673, 5.818, 13.374], [3.155, 3.318, 16.124], [5.926, 0.499, 16.112], [6.339, 3.916, 13.439], [10.626, 1.675, 16.802], [2.708, 10.751, 19.19], [7.771, 9.382, 17.253], [4.677, 10.124, 14.222], [2.581, 7.528, 16.645], [9.639, 5.004, 15.452], [4.46, 3.062, 20.681], [6.14, 6.824, 16.352], [6.254, 3.402, 18.88]]}, "run_times": ["melt and quench of 2 cells with the learned potential PET-MAD, 64 runs (158 atoms): 1,939 to 5,186 s each on 4 vCPUs (AMD EPYC, Intel Xeon).", "r²SCAN relaxation, 123 runs (158 atoms): 122 to 1,612 s each on 16 vCPUs (AMD EPYC, Intel Xeon).", "HSE06 single point, 4 runs (158 atoms): 371 to 1,193 s each on 16 vCPUs (AMD EPYC, Intel Xeon)."]}